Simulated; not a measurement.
{"formula": "Hf5FeSn3", "space_group": "P6_3/mcm", "property": "electric field gradients and quadrupole couplings", "method": {"name": "r²SCAN", "program": "dft", "known_error": "In our tests on 74 crystals, none a known magnet or with a U, 83 quadrupole couplings lay typically 10% from the measured ones, but small ones can be far off, and in four salts with nearly degenerate d orbitals Fe's Mössbauer splittings were mostly 1.6 to 3 times too large."}, "notes": ["The gradients are for atoms at rest. Vzz is the tensor's principal value of largest size. A coupling is the size of eQVzz/h, for the isotope's tabulated quadrupole moment Q (Stone, IAEA, INDC(NDS)-0833, 2021). A site's number counts its element's sites in the structure's order.", "Spin–orbit coupling is left out, which can move the gradients at and beside Hf and Sn. In our tests it moved some heavy elements' by next to nothing, and Bi's in Bi₂Se₃ by over half.", "The gradients are those of the magnetic state, whose order, uneven filling of the orbitals or slight distortion can give a site a gradient or an asymmetry that the structure's symmetry forbids. Where it makes a site's atoms differ, the largest is given. An NQR line leaves out the hyperfine field of that order, which would split it.", "The remaining notes are on the crystal's structure and ground state.", "r²SCAN puts the magnetic metals Cr, Fe and Co too low in energy beside many of their compounds, so one that has been made can seem unstable, most of all where that element is among its competing phases.", "r²SCAN can give a metal moments that are too large, or that the real one lacks, and can choose the wrong order."], "caution": "Some of these results are doubtful; see the notes after them.", "structure": {"cell": {"a": 8.571, "c": 5.783}, "sites": [["Hf", "4d", "1/3", "2/3", 0], ["Hf", "6g", 0.2568, 0, 0.25], ["Fe", "2b", 0, 0, 0], ["Sn", "6g", 0.6101, 0, 0.25]], "relaxed_in": "r²SCAN", "starting_structure": "a calculated one from the Open Quantum Materials Database"}, "values": {"sites": {"Hf1": {"Vzz_1e21_V_per_m2": -6.76, "asymmetry": 0.0, "Vzz_axis": "along c (towards a neighbouring Hf)", "isotope": "177Hf", "quadrupole_coupling_size_MHz": 550, "highest_NQR_line_MHz": 118}, "Hf2": {"Vzz_1e21_V_per_m2": -7.33, "asymmetry": 0.13, "Vzz_axis": "at right angles to c", "isotope": "177Hf", "quadrupole_coupling_size_MHz": 598, "highest_NQR_line_MHz": 128}, "Fe": {"Vzz_1e21_V_per_m2": -3.47, "asymmetry": 0.0}, "Sn": {"Vzz_1e21_V_per_m2": -9.5, "asymmetry": 0.69}}}, "ground_state": {"method": "r²SCAN", "program": "dft", "energy_above_hull_meV_per_atom": 34, "magnetic_order": "ferromagnetic"}, "notes_on_the_results": {"notes": ["At Fe and Sn, a coarser mesh of k-points may change the gradient by up to a quarter, or by 0.04 × 10²¹ V/m² where it is small."]}, "run_times": {"this_property": ["r²SCAN single point with electric field gradients, 2 runs (18 atoms, spin-polarised): 76 s (704 k-points) and 1.7 min (324 k-points) on 16 vCPUs."]}}